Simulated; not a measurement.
{"material": "ZnO with Be on 25% of the cation sites, as a (0001) film at +2% biaxial strain", "series": ["ZnO with n Be on cation sites, in a cell of 48 formula units, as a film at +2% strain: the number n changes", "ZnO with 12 Be on cation sites, in a cell of 48 formula units, as a film: the strain changes", "ZnO with 12 X on cation sites, in a cell of 48 formula units, as a film at +2% strain: the element X changes"], "method": "Plane-wave PAW DFT in our DFT code, with static nuclei, in a neutral periodic cell of 48 formula units, Zn36Be12O48. Structures were searched with the learned potential PET-MAD, which also proposed the steps, and relaxed on r²SCAN+rVV10's forces at the k-point (¼, ¼, ¼). Values in r²SCAN, PBEsol and LDA are each relaxed again in that functional, on its own lattice, and HSE06's are single points on the r²SCAN+rVV10 structures. Energies, gaps and charges are taken on four k-points that include Γ, after a search for lower electronic states, which also tries spin in the main method, and in the others if the gap is narrow. A gap is between the last filled and the first empty level there, a defect's included. The smooth cutoff is centred at 570 eV, or 510 eV in HSE06. The film is a bulk cell with no surfaces, whose plane is held at this strain from the same composition's stress-free wurtzite phase (positive is tensile). Its height is free. The cations are in one fixed quasi-random arrangement. Coordinations are Hoppe's effective ones, with their weighted bond lengths. The layered structure is the wurtzite's own cell, relaxed with each column's mean buckling held at zero, so it needn't be a minimum. Two cells' levels are lined up by the mean electrostatic potential at their O atoms. There is no vibrational, surface or interface energy.", "known_errors": ["The checks against measurements give mean differences, for r²SCAN+rVV10 unless another method is named. Our marks were set beforehand. A value's is in brackets, and changes between compositions or stresses have to be within 50% of their size, with 80% going the right way.", "The lattice constant a, against AlScN and GaScN films: 0.8% off on 13 values (mark 1%); the changes are 31% off; 9 of 9 go the right way. This met our marks.", "The ratio c/a, against AlScN, AlBN, GaScN and ZnMgO films: 0.9% off on 20 values (mark 1.5%); the changes are 33% off; 12 of 12 go the right way. This met our marks.", "The HSE06 gap, against AlScN, AlBN, AlYN and ZnMgO films: 12% off on 13 values (mark 10%); the changes are 39% off; 7 of 8 go the right way. This missed our marks.", "The dopant's share past which rock salt is lower than wurtzite, against where it first appears in films: 33% off on 4 values (mark 25%). This missed our marks. It's 49% against 35 to 40% in AlScN, 37% against 58% in ZnMgO, and 19% against 30% in AlCrN.", "Other dopants weren't checked, nor the effects of vacancies or strain.", "VASP's r²SCAN+rVV10 differs by 1% on 7 energies (of 339 meV per formula unit on average).", "In undoped crystals, on 33 energies (of 350 meV per formula unit on average), the differences from the RPA are 3% for r²SCAN+rVV10, 5% for r²SCAN, 9% for PBEsol, 6% for LDA and 4% for HSE06.", "A doped cell's stress-free phases are searched twice, the second time harder. So a lower form may remain.", "Another quasi-random arrangement of the dopants changed 36 energies between phases by 5% on average, and 27 meV per formula unit at most."], "energy_over_the_wurtzite_phase_meV_per_formula_unit": {"layered hexagonal (held flat)": {"r²SCAN+rVV10": 179.9, "r²SCAN": 175.4, "PBEsol": 181.3, "LDA": 198.0, "HSE06": 186.6, "methods_agree_on_the_sign": "yes"}}, "lowest_of_these": {"r²SCAN+rVV10": "wurtzite", "r²SCAN": "wurtzite", "PBEsol": "wurtzite", "LDA": "wurtzite", "HSE06": "wurtzite"}, "changes": {"from": "ZnO with Be on 25% of the cation sites, as a (0001) film at 0% biaxial strain", "the layered hexagonal (held flat) phase's energy over the wurtzite phase's, in meV per formula unit": {"r²SCAN+rVV10": -55.5, "r²SCAN": -48.4, "PBEsol": -50.0, "LDA": -59.2, "HSE06": -45.3, "methods_agree_on_the_sign": "yes"}, "the wurtzite phase's gap, in eV": {"r²SCAN+rVV10": -0.01, "r²SCAN": -0.01, "PBEsol": -0.01, "LDA": -0.01, "HSE06": -0.02, "methods_agree_on_the_sign": "too close to tell"}, "the wurtzite phase's last filled and first empty levels, in eV": {"HSE06": [-0.09, -0.11]}}, "phases": {"wurtzite": {"search": "PET-MAD relaxed 17 starts, of which 17 kept this phase, and r²SCAN+rVV10 refined 1.", "r²SCAN+rVV10": {"a_A": 3.15, "c_A": 4.882, "c_over_a": 1.55, "mean_u": 0.3889, "least_and_most_buckling_of_a_column_A": [0.45, 0.79], "volume_per_cation_site_A3": 20.98, "by_element": {"Zn": {"coordination": 4.0, "bond_A": 1.973, "bader_charge_e": 1.29}, "Be": {"coordination": 3.9, "bond_A": 1.699, "bader_charge_e": 1.76}, "O": {"coordination": 3.4, "bond_A": 1.858, "bader_charge_e": -1.41}}, "mean_stress_in_the_plane_GPa": 5.1}, "r²SCAN": {"a_A": 3.159, "c_A": 4.898}, "PBEsol": {"a_A": 3.154, "c_A": 4.901}, "LDA": {"a_A": 3.115, "c_A": 4.845}, "gap_eV": {"r²SCAN+rVV10": 2.08, "r²SCAN": 2.11, "PBEsol": 1.55, "LDA": 1.68, "HSE06": 3.4}}, "layered hexagonal (held flat)": {"r²SCAN+rVV10": {"a_A": 3.15, "c_A": 4.79, "c_over_a": 1.52, "mean_u": 0.5, "least_and_most_buckling_of_a_column_A": [0.0, 0.0], "volume_per_cation_site_A3": 20.58, "by_element": {"Zn": {"coordination": 3.6, "bond_A": 1.939, "bader_charge_e": 1.3}, "Be": {"coordination": 3.0, "bond_A": 1.59, "bader_charge_e": 1.76}, "O": {"coordination": 2.7, "bond_A": 1.767, "bader_charge_e": -1.42}}, "mean_stress_in_the_plane_GPa": -4.7}, "r²SCAN": {"a_A": 3.159, "c_A": 4.846}, "PBEsol": {"a_A": 3.154, "c_A": 4.831}, "LDA": {"a_A": 3.115, "c_A": 4.746}, "gap_eV": {"r²SCAN+rVV10": 2.16, "r²SCAN": 2.18, "PBEsol": 1.66, "LDA": 1.81, "HSE06": 3.52}, "last_filled_and_first_empty_levels'_shifts_from_the_wurtzite_phase_eV": {"HSE06": [0.06, 0.18]}}}, "r²SCAN+rVV10_structure_of_the_wurtzite_phase": {"cell_A": [[9.451, 0.0, 0.0], [0.0, 10.913, 0.0], [0.0, 0.0, 9.764]], "fractional_positions": {"Zn": "0.0076 0.9878 0.9970; 0.1811 0.2444 0.9917; 0.9961 0.1731 0.2455; 0.1710 0.4256 0.2559; 0.0094 0.9964 0.4996; 0.1799 0.2482 0.5061; 0.0056 0.1633 0.7495; 0.1813 0.4196 0.7399; 0.0012 0.5048 0.0054; 0.0043 0.6722 0.2360; 0.1810 0.9113 0.2471; 0.0046 0.5053 0.4922; 0.1846 0.7487 0.4970; 0.0118 0.6709 0.7599; 0.1887 0.9130 0.7535; 0.3383 0.1634 0.2440; 0.4983 0.4239 0.2465; 0.4852 0.2532 0.5087; 0.3391 0.5043 0.9888; 0.4904 0.7544 0.0071; 0.4963 0.9076 0.2475; 0.4879 0.7469 0.4952; 0.4902 0.9179 0.7546; 0.8259 0.2488 0.0021; 0.6585 0.1770 0.2352; 0.6545 0.0049 0.4957; 0.8297 0.2537 0.4939; 0.6505 0.1716 0.7583; 0.8268 0.4180 0.7466; 0.6554 0.4913 0.0087; 0.8241 0.7528 0.0020; 0.8237 0.9147 0.2439; 0.6547 0.4973 0.4949; 0.8300 0.7494 0.4982; 0.6502 0.6547 0.7473; 0.8249 0.9161 0.7565", "Be": "0.1862 0.7518 0.0048; 0.3475 0.9998 0.0009; 0.4941 0.2407 0.9924; 0.3355 0.0050 0.5061; 0.3384 0.1666 0.7571; 0.4912 0.4111 0.7538; 0.3419 0.6573 0.2515; 0.3381 0.5034 0.5042; 0.3349 0.6660 0.7528; 0.6528 0.0059 0.0083; 0.8315 0.4263 0.2577; 0.6651 0.6597 0.2585", "O": "0.0032 0.9952 0.1997; 0.1704 0.2561 0.1941; 0.0048 0.1701 0.4488; 0.1913 0.4258 0.4621; 0.0066 0.9874 0.7038; 0.1909 0.2387 0.7102; 0.9995 0.1623 0.9519; 0.1668 0.4175 0.9416; 0.9821 0.4934 0.2074; 0.1991 0.7387 0.1798; 0.0071 0.6777 0.4378; 0.1945 0.9252 0.4515; 0.0005 0.5009 0.6940; 0.1931 0.7376 0.6965; 0.0232 0.6894 0.9649; 0.1973 0.9063 0.9570; 0.3392 0.0006 0.1656; 0.4906 0.2609 0.1600; 0.3355 0.1440 0.4418; 0.4725 0.4231 0.4461; 0.3379 0.0245 0.6798; 0.4736 0.2609 0.7078; 0.3525 0.1504 0.9320; 0.4955 0.3935 0.9260; 0.3343 0.5202 0.1883; 0.5005 0.7260 0.2099; 0.3341 0.6418 0.4238; 0.4750 0.9236 0.4497; 0.3536 0.5127 0.6885; 0.4758 0.7434 0.6992; 0.3195 0.6759 0.9253; 0.5007 0.9326 0.9575; 0.6579 0.0039 0.1771; 0.8288 0.2784 0.2039; 0.6547 0.1753 0.4363; 0.8315 0.4236 0.4278; 0.6592 0.0027 0.6943; 0.8294 0.2445 0.6961; 0.6442 0.1584 0.9608; 0.8314 0.4203 0.9448; 0.6821 0.5092 0.2111; 0.8071 0.7379 0.2035; 0.6611 0.6673 0.4284; 0.8295 0.9220 0.4453; 0.6379 0.4794 0.6968; 0.8281 0.7413 0.7015; 0.6563 0.6620 0.9460; 0.8051 0.9308 0.9583"}}, "run_times": ["one phase's search with PET-MAD, and its r²SCAN+rVV10 relaxations in our DFT code, 2 runs (96 atoms): 110 to 216 s each on 8 vCPUs (AMD EPYC, Intel Xeon).", "one phase's r²SCAN+rVV10 relaxations in our DFT code as a clamped film, with starts and steps from PET-MAD (96 atoms): 78 s on 8 vCPUs (AMD EPYC).", "one route's r²SCAN+rVV10 relaxations and elastic bands in our DFT code, with starts and steps from PET-MAD (96 atoms): 767 s on 8 vCPUs (AMD EPYC 9755).", "r²SCAN+rVV10 single points in our DFT code, with a search for lower electronic states and Bader charges (96 atoms): 493 s on 8 vCPUs (AMD EPYC 9755).", "the phases, bands and saddle relaxed again in r²SCAN, in our DFT code, with steps from PET-MAD (96 atoms): 493 s on 8 vCPUs (AMD EPYC 9755).", "r²SCAN single points in our DFT code, with a search for lower electronic states (96 atoms): 109 s on 8 vCPUs (AMD EPYC 9755).", "the phases, bands and saddle relaxed again in PBEsol, in our DFT code, with steps from PET-MAD (96 atoms): 419 s on 8 vCPUs (AMD EPYC 9755).", "PBEsol single points in our DFT code, with a search for lower electronic states (96 atoms): 127 s on 8 vCPUs (AMD EPYC 9755).", "the phases, bands and saddle relaxed again in LDA, in our DFT code, with steps from PET-MAD (96 atoms): 280 s on 8 vCPUs (AMD EPYC 9755).", "LDA single points in our DFT code, with a search for lower electronic states (96 atoms): 50 s on 8 vCPUs (AMD EPYC 9755).", "HSE06 single points in our DFT code, with a search for lower electronic states (96 atoms): 29 s on one H100."]}